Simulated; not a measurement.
{"formula": "GaBi", "space_group": "P2_1/m", "property": "optical response and colour of a metal", "method": {"name": "r²SCAN+rVV10", "program": "dft", "known_error": "In our tests on 21 metals, its reflectance near 633 nm missed the measured one by 4 percentage points in the median, but by 19 to 28 in copper, TiN and AuAl₂, and in an earlier test by 38 in VN."}, "notes": ["The spectrum is that of independent particles, without local fields or spin–orbit coupling. The free electrons' damping isn't calculated, but taken as 0.1 eV. The transitions between bands are smeared by 0.1 eV, and their lifetimes, which would smooth peaks and dips, are left out.", "A reflectance is a flat surface's at normal incidence, and the colour is that of its mirror reflection in daylight. They and ε are means over polarisations. The film is free-standing and has that mean ε, and the sunlight is AM1.5G. The sphere is far smaller than the wavelength, and a value for a range is a mean over photon energy.", "Local fields would change ε most for light polarised perpendicular to its layers.", "The lowest plasmon is taken as the first energy at which ε₁ rises through zero with an ε₂ under 2, or under 5 if that zero is sharp. The strongest peak of energy loss can lie far higher. Over 8 eV ε₁ often grazes zero, so the plasmon can be many eV wide, and another zero could have counted. Its energy hasn't been tested against measurement."], "caution": "The crystal's structure or ground state is in some doubt; see the notes after the results.", "structure": {"cell": {"a": 3.208, "b": 3.334, "c": 9.864, "beta": 99.19}, "sites": [["Ga", "2e", 0.2121, 0.25, 0.4233], ["Bi", "2e", 0.9136, 0.25, 0.8332]], "relaxed_in": "r²SCAN+rVV10", "starting_structure": "a calculated one from the Alexandria database"}, "values": {"unscreened_plasma_energy_of_free_electrons_eV": 8.64, "least_unscreened_plasma_energy_over_polarisations_eV": 4.92, "polarisation_of_plasmon_and_onset": "in the direction in which the crystal conducts best", "lowest_plasmon_eV": 13.67, "interband_onset_eV": null, "reflectance_percent": {"450 nm": 82, "550 nm": 85, "633 nm": 84, "650 nm": 84}, "permittivity_at_633_nm": {"ε1": -34, "ε2": 28}, "interband_ε2": {"0.5 eV": 92, "0.75 eV": 44, "1 eV": 26, "1.25 eV": 52, "1.5 eV": 43, "2 eV": 25, "3 eV": 8.6, "5 eV": 3.3}, "plasmonic_quality_−ε1/ε2_at_633_nm": 1.2, "colour_CIELAB": {"L*": 94, "a*": -1, "b*": 2, "C*": 2}, "sunlight_absorbed_by_an_opaque_piece_percent": 16, "daylight_through_a_10_nm_film_percent": 14, "width_of_hyperbolic_range_eV": 0.0, "absorption_of_a_small_sphere_in_water_um2_per_um3": {"400 to 700 nm": 6.5, "700 to 1350 nm": 1.4}, "mean_interband_ε2_from_800_to_2500_nm": 46}, "ground_state": {"method": "r²SCAN+rVV10", "program": "dft", "energy_above_hull_meV_per_atom": 126, "magnetic_order": "none"}, "notes_on_the_results": {"notes": ["The free electrons' plasma energy is 8.64 eV (10.0 along b, 10.0 along a and 4.9 perpendicular to the ab plane). The plasmon is given for light polarised in the direction in which the crystal conducts best. With the transitions between bands, the lowest plasmon lies at 13.67 eV, where that polarisation's ε₁ rises through zero and ε₂, with the free electrons' part, is 0.39.", "Up to 8 eV, the mean ε₂ of the transitions between bands has a local peak of 55 at 1.4 eV. For light polarised in the direction in which the crystal conducts best, the ε₂ of the transitions between bands is already over 1 at 0.3 eV, the lowest energy that is looked at, so no onset is given. A clear window, in which it stays under 1 just above the plasmon, is looked for only where the plasmon lies under 5 eV.", "At 633 nm, by axis, ε is −41 + 35i along b, −34 + 9.1i along a and −27 + 38i perpendicular to the ab plane. Depending on the polarisation, the reflectance runs from 77 to 92%, a contrast of 15 points.", "The absorption of a small sphere of it in water has no strong, clear peak between 0.5 and 5 eV, but rises to 105 μm² per μm³ by 5 eV. The sphere's plasmon needs ε₁ near −3.5 and a small ε₂.", "From 0.84 eV to 1.36 eV, ε₁ is negative for one polarisation and positive for another. But to count as hyperbolic it has to be larger in size than ε₂ in both, and no such range is 0.05 eV wide. Within that stretch it comes nearest at 1.12 eV, where ε is −91 + 24i along a and 37 + 53i perpendicular to the ab plane.", "The remaining notes are on the crystal's structure and ground state.", "The crystal's structure is within 0.1 Å of space group Cmcm.", "Another structure of this formula, one from the Materials Project in space group F-43m, lies 121 meV per atom below the crystal."]}, "run_times": {"this_property": ["r²SCAN+rVV10 single point with independent-particle optics (4 atoms, 594 k-points, 297-point k-mesh for the optics, 61 bands, k·p interpolation between the k-points): 71 s on 4 vCPUs (AMD EPYC)."]}}